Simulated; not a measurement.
{"formula": "Bi2MgO6", "space_group": "P4_2/mnm", "property": "point defect", "of": {"defect": "W on Bi's site"}, "method": {"name": "r²SCAN supercell at one k-point, searched from several starting structures in PBEsol, relaxed in VASP, given its energies by single points in our DFT code, corrected for its size, and set against HSE06's band edges", "program": "VASP 6.6.1 for the supercells' structures, with our DFT code for their energies, our DFT code for the band edges and the permittivity, and pydefect 0.10.1 for the correction", "known_error": "Twenty donors' levels were 0.15 eV from measured ones on average, but the seven deeper than 0.1 eV were 0.4 off and the worst 1.4; formation energies were 0.5 eV off for Schottky and Frenkel pairs, nearly all in halides, and a like calculation of neutral oxygen vacancies was 0.8 eV off. All those tests but the oxygen vacancies' had VASP's energies for the supercells, and not our DFT code's. The cells weren't relaxed again in our DFT code, which would usually change the energies only slightly."}, "notes": ["Charges from +1 to −1 were calculated, in a supercell of 72 atoms whose images lie 9.7 Å apart. There, at one mean-value k-point, away from Γ, VASP relaxed eight defect structures with PBEsol, and then, with r²SCAN, the best at each charge that the defect held. A relaxation stops, often at its first step in the second functional, once it is predicted to gain under 4 meV more in the first or 8 meV in the second, and that gain is counted. One that runs out of steps may have up to 50 meV left. The size correction (after Kumagai and Oba) uses a static permittivity of 12.0 to 16.0 by axis, from our DFT code's perturbation theory with r²SCAN. That functional gives this crystal a direct gap of only 0.10 eV, so the permittivity is a rough one, from a coarse k-mesh that avoids the points of high symmetry.", "The values leave out spin–orbit coupling.", "The remaining notes are on the crystal's structure and ground state.", "The ground state's two gaps alone don't show whether spin–orbit coupling has inverted the bands."], "caution": "Some of these results are doubtful; see the notes after them.", "structure": {"cell": {"a": 4.843, "c": 9.762}, "sites": [["Bi", "4e", 0, 0, 0.333], ["Mg", "2a", 0, 0, 0], ["O", "4f", 0.3035, 0.3035, 0], ["O", "8j", 0.3075, 0.3075, 0.3344]], "relaxed_in": "r²SCAN", "starting_structure": "a calculated one from the Materials Project"}, "values": {"host_band_gap_eV": 1.04, "stable_charges": [1, 0], "further_charges_may_be_stable": true, "transition_levels": [{"charges": "+1/0", "above_valence_band_eV": null, "below_conduction_band_eV": null}], "formation_energy_with_fermi_level_at_valence_band_top_eV": {"+1": -0.77, "0": null}, "formation_energy_with_fermi_level_in_mid_gap_eV": -0.25, "growth_for_these_energies": {"chemical_potentials_from_elements_at_0_K_eV": {"W": -10.0, "Bi": -3.3}, "in_equilibrium_with": ["the phases into which the crystal would decompose, in its place", "solid BiO₂ from the Materials Project", "solid Bi₂Mg₄O₉ from Alexandria", "solid Bi₂WO₆ from the Materials Project"]}}, "ground_state": {"method": "r²SCAN", "program": "our DFT code", "energy_above_hull_meV_per_atom": 14, "magnetic_order": "none"}, "notes_on_the_results": {"notes": ["Aligned by the mean electrostatic potential, HSE06's valence-band top lies 0.90 eV below r²SCAN's, and its conduction-band bottom 0.11 eV above r²SCAN's, whose gap is 0.03 eV with the supercell's settings. Since its bands meet or nearly do, r²SCAN's edges needn't be the same states as HSE06's, so whatever rests on them is rough. Unless it is said below, a deep level stays put while those edges move, so its depth changes by that edge's shift.", "The formation energies and levels are from single points in our DFT code with r²SCAN, at the same k-point, on the structures that VASP relaxed: the perfect cell's and the defect's at charges of +1 and −1. The elements' energies are our DFT code's too, as the chemical potentials are. The structures, the spins, the orbitals that decide which states count and the band masses are VASP's. So are r²SCAN's own gap and band edges above.", "The level (+1/0) isn't settled: at a charge of 0, not every starting structure settled in the search for a distortion that traps its electron. It isn't known whether the defect can turn negative.", "At a charge of +1, it has 6 O at 1.88 to 1.96 Å, where Bi had 6 O at 2.11 Å.", "By these energies the crystal can't form from O₂ at 1000 K and 1 bar (−1.10 eV for O), so, of the growths that its competing phases allow, the one that needs the least of that gas is taken, whether or not it is the best. These energies put the crystal 11 meV per atom above its competing phases of other formulas, which is within the functional's error, so it is taken as level with them, which narrows the chemical potentials' range or fixes them.", "Where W has a partly filled d or f shell, its levels are less sure, since r²SCAN misplaces such a shell. At a charge of −1 the extra electrons spread widely from each of the search's usual starting structures that settled in PBEsol, whose conduction band lies too low. So four distorted starting structures were relaxed again at a k-point where that band lies 0.83 eV higher. None gave a settled structure with those electrons localised in the gap. A DX centre isn't ruled out.", "These further numbers aren't settled. With a calculated band mass of 0.18 free-electron masses, a hydrogen-like model would bind the electron at a charge of 0 by roughly 0.012 eV.", "These numbers aren't settled, and are only for information. With the Fermi level at the valence-band top, the formation energy came out at 0.25 eV or less at a charge of 0. A bound isn't a run's energy, but that of the next charge with a weakly bound carrier added.", "With the Fermi level at the valence-band top, the formation energy is 2.83 eV at a charge of −1. By these runs that charge is never stable, and in a larger cell the defect may not keep it.", "With the Fermi level less than 0.77 eV above the valence-band top its energy is below zero, so it would form until it had pushed the Fermi level back.", "With so narrow a gap in r²SCAN the bands are far from parabolic, so the band mass is rough, and so is a shallow level's depth. Only the nearest neighbours are listed, so longer bonds may be left out.", "The remaining notes are on the crystal's structure and ground state.", "In r²SCAN, a gap as narrow as this crystal's is often half the real one, or less."]}, "run_times": {"this_property": ["Our DFT code, HSE06 single point (18 atoms, 64 k-points): 32 s on 16 vCPUs (AMD EPYC).", "Our DFT code, r²SCAN single point with band energies (18 atoms, 72 k-points, bands at 4 k-points): 19 s on 4 vCPUs (Intel Xeon).", "Our DFT code, r²SCAN DFPT permittivity and Born charges with their ground state (18 atoms, 75 k-points): 2.5 min on 16 vCPUs (AMD EPYC).", "Our DFT code, r²SCAN DFPT Γ-point phonons with their ground state (18 atoms, 75 k-points): 15 min on 16 vCPUs (AMD EPYC).", "pydefect, finite-size charge corrections, 8 runs: 2 to 3 s each on 4 vCPUs, summing to 23 s.", "Our DFT code, r²SCAN single point, 3 runs (72 atoms, 1 k-point): from 21 s to 85 s (both of those: charged cell) on 4 vCPUs (Intel Xeon), summing to 2.7 min.", "Its runs, timed or not, include those on the perfect crystal, and any on an element, but not those behind its hull of competing phases."]}}